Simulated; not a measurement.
{"formula": "MgInSn", "space_group": "P2/m", "property": "relaxed structure and formation energy", "method": {"name": "r²SCAN", "program": "dft", "known_error": "On alloys and other crystals with few anions or none in our tests, it missed measured formation enthalpies by 0.05 eV per atom and volumes by 1.5% on average. Its competing phases and elements may have used any of our builds. Put on one zero, their energies agreed within 0.13 meV per atom in nine of ten, but about one magnetic run in fifty ended in another state."}, "notes": ["The values with spin–orbit coupling rest on a further run, with no atom moved. All the others leave it out.", "The hull is built from a list of measured and predicted phases of these elements, in the same method. Most of those were relaxed by a learned potential and then loosely by DFT, which in a few left the potential's cell as it was.", "The states at the Fermi level are averaged over about 0.1 eV.", "The formation energy is relative to hcp Mg, tetragonal In and grey Sn.", "r²SCAN puts grey tin, the reference for Sn, about 0.1 eV per atom too far below white tin, the metal (against the real difference in Mehl et al., arXiv:2010.07168). So a metal's formation energy can be about 0.1 eV too high for each Sn atom, as our fit to measured intermetallics also finds, with a wide scatter. That changes its energy above the hull only where elemental Sn is a competing phase."], "caution": "Some of these results are doubtful; see the notes after them.", "values": {"formation_energy_eV_per_atom": -0.032, "energy_above_hull_meV_per_atom": 99, "cohesive_energy_eV_per_atom": 2.49, "band_gap_eV": 0.0, "states_at_fermi_level_per_eV_per_atom": 0.43, "unenhanced_sommerfeld_coefficient_mJ_per_K2_per_mol_of_atoms": 1.02, "density_g_per_cm3": 5.82, "volume_Å3_per_atom": 24.53, "magnetic_order": "none", "formation_energy_with_spin_orbit_eV_per_atom": -0.032, "band_gap_with_spin_orbit_eV": 0.0, "states_at_fermi_level_with_spin_orbit_per_eV_per_atom": 0.43, "dimensions_of_bonding": 3, "is_polar": false, "nearest_neighbours_Å": {"In–In": 2.89, "Mg–Sn": 3.1}, "neighbours": {"Mg": "6 Sn (2 at 3.10, 2 at 3.36 and 2 at 3.40 Å), 2 Mg at 3.13 Å and 4 In (2 at 3.19 and 2 at 3.22 Å)", "In": "4 In (1 at 2.89, 1 at 2.97 and 2 at 3.13 Å), 4 Mg (2 at 3.19 and 2 at 3.22 Å) and 2 Sn at 3.25 and 3.38 Å", "Sn": "6 Mg (2 at 3.10, 2 at 3.36 and 2 at 3.40 Å), 3 Sn (2 at 3.13 and 1 at 3.47 Å) and 2 In at 3.25 and 3.38 Å"}, "lowest_mixture_of_other_formulas": [{"formula": "Mg2Sn", "space_group": "Fm-3m", "share_of_atoms": 0.5, "formation_energy_eV_per_atom": -0.26, "structure_is_from": "the Materials Project"}, {"formula": "In", "share_of_atoms": 0.333}, {"formula": "Sn", "share_of_atoms": 0.167}], "energy_above_that_mixture_meV_per_atom": 99}, "structure": {"cell": {"a": 5.861, "b": 3.133, "c": 8.524, "beta": 109.95}, "sites": [["Mg", "2m", 0.1632, 0, 0.2954], ["In", "2n", 0.2512, 0.5, 0.9953], ["Sn", "2n", 0.3025, 0.5, 0.6281]], "relaxed_in": "r²SCAN", "before_relaxation": {"source": "a calculated one from the Alexandria database", "space_group": "P-1", "cell": {"a": 3.409, "b": 5.666, "c": 8.504, "alpha": 75.38, "beta": 78.55, "gamma": 73.52}, "sites": [["Mg", "2i", 0.0037, 0.246, 0.2434], ["In", "2i", 0.339, 0.2472, 0.5776], ["Sn", "2i", 0.3364, 0.7414, 0.0856]]}}, "notes_on_the_results": {"notes": ["DFT reaches this structure both by itself and after a learned potential has taken the relaxation's first steps. No distortion of lower symmetry was looked for, except any that an order of spins or orbitals brings, so the crystal may be unstable against one.", "The crystal's relaxation began in space group P-1 with 6 atoms in the primitive cell, and ended within 0.03 Å of the higher symmetry of space group P2/m.", "Another structure of this formula, one from Alexandria in space group P-62m, lies 33 meV per atom below the crystal. That structure has a formation energy of −0.064 eV per atom and 25.4 Å³ per atom, and is listed with 9 atoms in its primitive cell. On its own mesh of k-points, that structure's gap is zero in r²SCAN.", "No lower state came from starting with parallel or opposed spins."]}, "run_times": {"relaxation_and_ground_state": ["The learned potential PET-MAD, first guess at the structure, which DFT may not use (6 atoms): 14 s on 4 vCPUs (AMD EPYC).", "r²SCAN single point, 6 runs (6 atoms): from 10 s (216 k-points, light settings) to 30 s (64 k-points, spin-polarised) on 4 vCPUs (Intel Xeon), summing to 95 s.", "r²SCAN single point, 9 runs: from 6 s (6 atoms, 216 k-points, spin-polarised, light settings) to 20 s (6 atoms, 702 k-points) on 16 vCPUs, summing to 89 s.", "r²SCAN relaxation, 7 runs (6 atoms): from 10 s (112 k-points, 6 steps) to 54 s (280 k-points, 14 steps) on 16 vCPUs, summing to 4.3 min.", "r²SCAN single point with band energies (6 atoms, 336 k-points, bands at 805 k-points): 15 s on 16 vCPUs (AMD EPYC).", "r²SCAN single point with density of states (6 atoms, 168 k-points, 1,344-point k-mesh for the density of states): 11 s on 16 vCPUs (AMD EPYC).", "r²SCAN+SOC single point with density of states (6 atoms, 168 k-points, 1,344-point k-mesh for the density of states): 40 s on 16 vCPUs (AMD EPYC).", "Together these used 2.0 vCPU-hours."]}}